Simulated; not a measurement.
{"formula": "Ca3Fe4Ge4", "space_group": "I-43m", "property": "Bader charges", "method": {"name": "r²SCAN, with Bader's analysis of the density", "program": "our DFT code", "known_error": "In our tests on over 100 crystals, our DFT code's and VASP's mean charges of an element differed by 0.01 e in the median, and by about 0.3 e at most, in perchlorates, where our DFT code's match a calculation with all the electrons."}, "notes": ["A Bader charge is not an oxidation state: in a salt it's usually smaller, and in an alloy it also counts how the atoms share the space.", "Our own script averages the atoms' charges, and gives any maximum of the density on a bond between two like atoms of a non-metal or metalloid to those atoms.", "Electrons between the atoms, as in an electride, count as an atom's unless the density has a maximum there.", "The remaining notes are on the crystal's structure and ground state.", "r²SCAN puts the magnetic metals Cr, Fe and Co too low in energy beside many of their compounds, so one that has been made can seem unstable, most of all where that element is among its competing phases.", "r²SCAN can give a metal moments that are too large, or that the real one lacks, and can choose the wrong order."], "caution": "The crystal's structure or ground state is in some doubt; see the notes after the results.", "values": {"mean_charges_e": {"Ca": 1.38, "Fe": 0.05, "Ge": -1.09}, "mean_basin_volumes_Å3": {"Ca": 14.5, "Fe": 14.1, "Ge": 27.2}}, "structure": {"cell": {"a": 7.477}, "sites": [["Ca", "6b", 0, 0.5, 0.5], ["Fe", "8c", 0.119, 0.119, 0.119], ["Ge", "8c", 0.3033, 0.3033, 0.3033]], "relaxed_in": "r²SCAN", "starting_structure": "a calculated one from the Alexandria database"}, "ground_state": {"method": "r²SCAN", "program": "our DFT code", "energy_above_hull_meV_per_atom": 99, "magnetic_order": "antiferromagnetic", "kind_of_order_is_decided_in_this_method": false}, "notes_on_the_results": {"notes": ["The remaining notes are on the crystal's structure and ground state.", "The magnetic order is undecided, since the lowest states are too close to rank with confidence."]}, "run_times": {"this_property": ["Our DFT code, r²SCAN single point with Bader charges (22 atoms, 256 k-points, spin-polarised): 44 s on 16 vCPUs (AMD EPYC)."]}}